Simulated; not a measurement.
{"formula": "KNaNdTaO5", "space_group": "P4/nmm", "property": "electric field gradients and quadrupole couplings", "method": {"name": "r²SCAN", "program": "our DFT code", "known_error": "In our tests on 74 crystals, 83 quadrupole couplings of various elements lay typically 10% from the measured ones, and within 25% four times in five, though small ones can be far off."}, "notes": ["The gradients are for atoms at rest. Vzz is the tensor's principal value of largest size. A coupling is the size of eQVzz/h, for the isotope's tabulated quadrupole moment Q (Stone, IAEA, INDC(NDS)-0833, 2021). A site's number counts its element's sites in the structure's order.", "Spin–orbit coupling is left out, which can move the gradients at and beside Ta. In our tests it moved some heavy elements' by next to nothing, and Bi's in Bi₂Se₃ by over half.", "Any hyperfine field from the 4f moments of Nd is left out.", "The remaining notes are on the crystal's structure and ground state.", "Nd is calculated as trivalent, with its 4f electrons held in the core, so their moment and levels are left out. Its PAW file is pslibrary's, regenerated with an added f projector that was set by agreement with VASP.", "The gap in r²SCAN is usually too narrow, but the 4f levels that are left out, above all Pr's and Tb's, can really lie inside a wide gap, and make the real one narrower still.", "The ground state's values with spin–orbit coupling are our DFT code's without it, plus the changes that VASP finds in r²SCAN, since our DFT code can't add it with our PAW files that hold 4f electrons in the core."], "values": {"sites": {"K": {"Vzz_1e21_V_per_m2": 1.88, "asymmetry": 0.0, "isotope": "39K", "quadrupole_coupling_size_MHz": 2.74, "highest_NQR_line_MHz": 1.37}, "Na": {"Vzz_1e21_V_per_m2": 0.68, "asymmetry": 0.0, "Vzz_axis": "along c (towards a neighbouring O)", "isotope": "23Na", "quadrupole_coupling_size_MHz": 1.71, "highest_NQR_line_MHz": 0.856}, "Nd": {"Vzz_1e21_V_per_m2": null}, "Ta": {"Vzz_1e21_V_per_m2": 24.0, "asymmetry": 0.0, "isotope": "181Ta", "quadrupole_coupling_size_MHz": 1838, "highest_NQR_line_MHz": 394}, "O1": {"Vzz_1e21_V_per_m2": -0.007, "asymmetry": 0.0, "isotope": "17O", "quadrupole_coupling_size_MHz": 0.0042, "highest_NQR_line_MHz": 0.0013}, "O2": {"Vzz_1e21_V_per_m2": 1.9, "asymmetry": 0.73, "isotope": "17O", "quadrupole_coupling_size_MHz": 1.18, "highest_NQR_line_MHz": 0.325}}}, "structure": {"origin_choice": 2, "cell": {"a": 5.742, "c": 8.246}, "sites": [["K", "2a", 0.75, 0.25, 0], ["Na", "2c", 0.25, 0.25, 0.2409], ["Nd", "2b", 0.75, 0.25, 0.5], ["Ta", "2c", 0.25, 0.25, 0.7431], ["O", "2c", 0.25, 0.25, 0.9664], ["O", "8j", 0.0201, 0.0201, 0.6726]], "relaxed_in": "r²SCAN", "starting_structure": "a calculated one from the Materials Project"}, "ground_state": {"method": "r²SCAN", "program": "our DFT code", "energy_above_hull_meV_per_atom": 0, "magnetic_order_without_4f_moments": "none"}, "notes_on_the_results": {"notes": ["In 10²¹ V/m², Vzz comes out as +1.92 (asymmetry 0.00) at Nd. That isn't given as a value, since the 4f electrons are frozen as a round shell, which leaves out their own gradient."]}, "run_times": {"this_property": ["Our DFT code, r²SCAN single point with electric field gradients (18 atoms, 150 k-points): 18 s on 4 vCPUs (AMD EPYC)."]}}